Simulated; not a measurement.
{"formula": "RbPtPaS3", "space_group": "Cmcm", "property": "Bader charges", "method": {"name": "r²SCAN+rVV10, with Bader's analysis of the density", "program": "our DFT code", "known_error": "In our tests on over 100 crystals, our DFT code's and VASP's mean charges of an element differed by 0.01 e in the median, and by about 0.3 e at most, in perchlorates, where our DFT code's match a calculation with all the electrons."}, "notes": ["Sites are numbered by element in the order of the structure's list, and are given only where an element's atoms differ by 0.05 e or more.", "A Bader charge is not an oxidation state: in a salt it's usually smaller, and in an alloy it also counts how the atoms share the space.", "Our own script averages the atoms' charges, and gives any maximum of the density on a bond between two like atoms of a non-metal or metalloid to those atoms.", "The values leave out spin–orbit coupling.", "The remaining notes are on the crystal's structure and ground state.", "Few compounds of Pa have been made, so a missing competing phase is likelier than usual.", "The ground state's two gaps alone don't show whether spin–orbit coupling has inverted the bands.", "With spin–orbit coupling a gap in r²SCAN+rVV10 is usually too narrow, unless the bands are inverted, so it needn't be nearer the real one than the gap without."], "caution": "The crystal's structure or ground state is in some doubt; see the notes after the results.", "values": {"mean_charges_e": {"Rb": 0.82, "Pt": -0.25, "Pa": 2.21, "S": -0.93}, "charges_of_unlike_sites_e": {"S1": -0.84, "S2": -0.97}, "mean_basin_volumes_Å3": {"Rb": 25.9, "Pt": 21.2, "Pa": 18.5, "S": 26.4}}, "structure": {"cell": {"a": 3.969, "b": 14.463, "c": 10.084}, "sites": [["Rb", "4c", 0, 0.2545, 0.25], ["Pt", "4c", 0, 0.5325, 0.25], ["Pa", "4a", 0, 0, 0], ["S", "4c", 0, 0.9359, 0.25], ["S", "8f", 0, 0.3762, 0.5501]], "relaxed_in": "r²SCAN+rVV10", "starting_structure": "a calculated one from the Alexandria database"}, "ground_state": {"method": "r²SCAN+rVV10", "program": "our DFT code", "energy_above_hull_meV_per_atom": 10, "magnetic_order": "none"}, "notes_on_the_results": {"notes": ["The remaining notes are on the crystal's structure and ground state.", "At its size, the gap in r²SCAN+rVV10 is typically 20 to 40% too narrow, by our tests, and can be under half the real one."]}, "run_times": {"this_property": ["Our DFT code, r²SCAN+rVV10 single point with Bader charges (12 atoms, 144 k-points): 1.8 min on 4 vCPUs (Intel Xeon)."]}}